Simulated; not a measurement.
{"formula": "Ag3ScF6", "space_group": "P6_322", "property": "orbital make-up of the electronic states", "method": {"name": "r²SCAN, with Löwdin's projections of the states", "program": "our DFT code", "known_error": "In our tests on 61 crystals, our DFT code and VASP agreed within 0.05 eV on a centre and 1 point on a share nine times in ten, but another choice of orbitals often changes a share by 10 to 60% of itself, and typically moves a centre by 0.1 eV, or by 0.3 for an early metal's d and 0.7 for a metal's p."}, "notes": ["Our DFT code projects the states on free atoms' orbitals, made orthogonal by Löwdin's method, and our own script averages over energy, so counts and shares are approximate.", "A shell's centre is the mean energy of the middle 80% of its filled states, over all its element's atoms, and its marks are the means around their 10% and 90% points. Its count includes its share of the bonds, so a formally empty shell has one too.", "What a shell has below the lowest energy that is counted, as in the 2s bands of N, O and F, is left out, so its count can be short.", "Energies are from the valence-band top, and states are counted down to −12 eV. A shell may have gaps between its marks, so its centre is a mean and needn't be a level. Weight in a distant band can pull a mark far out, and the centre too.", "The shares of the highest filled and the lowest empty state are means over any states that are degenerate with them. Those within 0.3 eV can differ, since a flatter band nearby can outweigh that state.", "The d shell of Sc is wide enough to take in part of the neighbours' states, so its weight in the filled states can be too high.", "The remaining notes are on the crystal's structure and ground state.", "r²SCAN puts Cu's and Ag's filled d levels too high, so such a compound's gap is typically 1 to 2 eV too narrow, and can close."], "caution": "Some of these results are doubtful; see the notes after them.", "structure": {"cell": {"a": 5.696, "c": 10.866}, "sites": [["Ag", "2a", 0, 0, 0], ["Ag", "4f", "1/3", "2/3", 0.5541], ["Sc", "2c", "1/3", "2/3", 0.25], ["F", "12i", 0.0649, 0.3748, 0.1363]], "relaxed_in": "r²SCAN", "starting_structure": "a calculated one from the Alexandria database"}, "values": {"filled_shells": {"Ag 4d": {"electrons_per_atom": 9.9, "centre_eV": -0.7, "lower_mark_eV": -2.6, "upper_mark_eV": -0.1}, "Sc 3d": {"electrons_per_atom": 1.0, "centre_eV": -4.21, "lower_mark_eV": -4.7, "upper_mark_eV": -1.6}, "F 2p": {"electrons_per_atom": 5.7, "centre_eV": -3.61, "lower_mark_eV": -4.6, "upper_mark_eV": -1.6}}, "shares_within_0.3_eV_of_the_valence_band_top_percent": {"Ag 4d": 83, "F 2p": 16, "Sc 3d": 1, "the rest": 1}, "shares_within_0.3_eV_of_the_conduction_band_bottom_percent": {"F 2p": 7, "Ag 4d": 1, "the rest": 92}, "shares_of_the_highest_filled_state_percent": {"Ag 4d": 79, "F 2p": 21}, "shares_of_the_lowest_empty_state_percent": {"F 2p": 5, "Ag 4d": 1, "the rest": 93}}, "ground_state": {"method": "r²SCAN", "program": "our DFT code", "energy_above_hull_meV_per_atom": 45, "magnetic_order": "none"}, "notes_on_the_results": {"notes": ["The rest of the states lies in shells that aren't named, such as most elements' outer s, or in no orbital, as between the atoms. At the conduction-band bottom it is so large that the named shells are a poor description. Most metals' empty p shells aren't projected on, so their neighbours' counts and shares take in part of that weight."]}, "run_times": {"this_property": ["Our DFT code, r²SCAN single point with density of states (20 atoms, 75 k-points, 605-point k-mesh for the density of states): 27 s on 16 vCPUs (AMD EPYC)."]}}